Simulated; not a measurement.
{"formula": "Sc5Ni4Ir", "space_group": "P4/mmm", "property": "plasma frequency and Fermi velocity", "method": {"name": "r²SCAN", "program": "The DFT code and BoltzTraP2 26.3.1", "known_error": "In our tests on 28 metals, its plasma frequencies missed the measured ones by 13% in the median and were mostly too high, most of all in the magnets Fe and FeSn, at 1.7 and 2.6 times the measured."}, "notes": ["BoltzTraP2 interpolated the bands from 2079 irreducible k-points. The sums over the Fermi surface are at 300 K, without spin–orbit coupling. The plasma frequency is Drude's, unscreened. All electrons are taken to have one mean free path λ, which isn't calculated. Correlations that make electrons heavier are left out."], "values": {"plasma_frequency_eV": 5.26, "rms_fermi_velocity_1e5_m_per_s": 5.41, "resistivity_times_mean_free_path_1e-16_ohm_m2": 10.1, "lowest_plasma_frequency_eV": 5.18, "highest_plasma_frequency_eV": 5.3, "resistivity_times_mean_free_path_along_best_axis_1e-16_ohm_m2": 9.68, "resistivity_times_mean_free_path_along_worst_axis_1e-16_ohm_m2": 10.9}, "structure": {"cell": {"a": 3.152, "c": 15.897}, "sites": [["Sc", "1a", 0, 0, 0], ["Sc", "2g", 0, 0, 0.198], ["Sc", "2g", 0, 0, 0.3964], ["Ni", "2h", 0.5, 0.5, 0.099], ["Ni", "2h", 0.5, 0.5, 0.2967], ["Ir", "1d", 0.5, 0.5, 0.5]], "relaxed_in": "r²SCAN", "starting_structure": "a calculated one from the Alexandria database"}, "ground_state": {"method": "r²SCAN", "program": "dft", "energy_above_hull_meV_per_atom": 11, "magnetic_order": "none"}, "notes_on_the_results": {"notes": ["The plasma frequency is 5.30 eV in the ab plane and 5.18 along c, with a root mean square of 5.26. On their own k-mesh, these sums have 0.57 states per eV and atom at the Fermi level.", "The resistivity times λ is 9.68 × 10⁻¹⁶ Ω m² in the ab plane and 10.9 along c, with a harmonic mean of 10.1."]}, "run_times": {"this_property": ["r²SCAN single point with band energies (10 atoms, 324 k-points, bands at 63 k-points): 19 s on 4 vCPUs (AMD EPYC).", "r²SCAN single point with band energies, 9 runs (10 atoms, 324 k-points): from 10 s (bands at 144 k-points) to 26 s (bands at 320 k-points) on 16 vCPUs (AMD EPYC), summing to 2.9 min.", "BoltzTraP2, band interpolation and Boltzmann transport, 5 runs (10 atoms): from 7 s (8 bands, 63 irreducible k-points) to 43 s (9 bands, 2,079 irreducible k-points) on 4 vCPUs (AMD EPYC), summing to 81 s.", "Together these used 53 vCPU-minutes."]}}